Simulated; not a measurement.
{"formula": "HfB2O5", "space_group": "P2_1/c", "property": "relaxed structure and ground state", "method": {"name": "r²SCAN+D4", "program": "dft", "in_general": "The crystal is relaxed with density functional theory in a plane-wave PAW code, using r²SCAN+D4, with spin. That is r²SCAN, a meta-GGA functional, with the D4 correction for dispersion forces. DFT starts from a learned potential's guess (PET-MAD or PET-OMat) where that lies near the starting structure, and from the starting structure too where the guess goes far. A few collinear magnetic orders are tried wherever a moment survives, and the relaxation keeps the starting symmetry unless such an order lowers it. All this is at 0 K, for perfectly ordered crystals, without zero-point energy, spin–orbit coupling or a Hubbard U. D4 adds an attraction between pairs of atoms, whose strength goes by their elements, their numbers of neighbours and their estimated charges, and a term for triples. For many elements the pairs' strength can change abruptly with the number of neighbours, which put steps of up to 40 meV per atom in the energies of their measured crystals as we scaled the cells. Such steps turned up with Be, Na, Mg, K, Ca, Cr, Mn, Fe, Co, Ni, Rb, Sr, Tc, Ru, Pd, In, Sn, Cs, Ba, Eu, Re, Os, Tl and Pb, though seldom with some of them. Smaller ones, of up to about 7 meV per atom, also turned up with some of the other elements, most often Mo and W."}, "structure": {"cell": {"a": 4.375, "b": 6.897, "c": 8.955, "beta": 90.76}, "sites": [["Hf", "4e", 0.0015, 0.1126, 0.1708], ["B", "4e", 0.4638, 0.0867, 0.6662], ["B", "4e", 0.4731, 0.7291, 0.5765], ["O", "4e", 0.2133, 0.5901, 0.8209], ["O", "4e", 0.2319, 0.5968, 0.532], ["O", "4e", 0.3043, 0.1553, 0.808], ["O", "4e", 0.3289, 0.6049, 0.1503], ["O", "4e", 0.3462, 0.2213, 0.5543]], "relaxed_in": "r²SCAN+D4", "starting_structure": "a calculated one from the Materials Project", "before_relaxation": {"space_group": "P2_1/c", "cell": {"a": 4.373, "b": 6.889, "c": 8.959, "beta": 90.62}, "sites": [["Hf", "4e", 0.0008, 0.1119, 0.1705], ["B", "4e", 0.464, 0.0869, 0.6668], ["B", "4e", 0.4731, 0.7287, 0.5762], ["O", "4e", 0.2123, 0.5904, 0.8201], ["O", "4e", 0.2306, 0.5965, 0.5317], ["O", "4e", 0.3034, 0.155, 0.8086], ["O", "4e", 0.329, 0.6052, 0.1508], ["O", "4e", 0.3464, 0.2224, 0.5553]]}}, "values": {"volume_Å3_per_atom": 8.44, "density_g_per_cm3": 6.89, "formation_energy_eV_per_atom": -3.078, "band_gap_eV": 5.01, "least_direct_gap_eV": 5.15, "magnetic_order": "none"}, "notes_on_the_results": {"notes": ["Relaxed HfB₂O₅: space group P2_1/c, 32 atoms in the primitive cell, 8.44 Å³ per atom, 6.89 g/cm³", "Neighbours: Hf has 8 O at 2.07 to 2.40 Å [2 more O at 3.25 to 3.32 Å]. B1 and B2 have 4 O at 1.42 to 1.53 Å. O1 and O2 have 1 B at 1.42 to 1.45 Å and 2 Hf at 2.07 to 2.26 Å. O3 has 2 B at 1.50 and 1.53 Å (112° apart) and 2 Hf at 2.29 and 2.40 Å. O4 and O5 have 2 B at 1.45 to 1.47 Å (121 to 125° apart) and 1 Hf at 2.17 Å. The shortest Hf–Hf distance is 3.43 Å.", "Formation energy: −3.078 eV per atom, from hcp Hf (space group P6_3/mmc), α-rhombohedral B (space group R-3m) and O₂ molecules.", "Magnetism: no moments survive from a start with parallel spins.", "Band gap (r²SCAN+D4): 5.01 eV, indirect, from the zone-boundary point k = (0.5, 0, 0) to Γ. The least direct gap is 5.15 eV, at a point near k = (0.03, 0.18, −0.11). Here k is in the reciprocal axes of the conventional cell."]}, "run_times": {"this_calculation": ["The learned potential PET-MAD, first guess at the structure, which DFT may not use (32 atoms): 17 s on 4 vCPUs (Intel Xeon).", "r²SCAN+D4 single point, 2 runs (32 atoms): 8 s (144 k-points) and 16 s (36 k-points, spin-polarised) on 16 vCPUs.", "r²SCAN+D4 relaxation (32 atoms, 36 k-points, 6 steps): 9 s on 16 vCPUs (AMD EPYC).", "r²SCAN+D4 single point with band energies, 3 runs (32 atoms, 36 k-points): from 5 s (bands at 17 k-points) to 26 s (bands at 93 k-points) on 16 vCPUs, summing to 42 s.", "Together these used 21 vCPU-minutes."]}}